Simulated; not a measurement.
{"formula": "GdPuBr6", "space_group": "C2", "property": "electric field gradients and quadrupole couplings", "method": {"name": "r²SCAN+rVV10", "program": "dft", "known_error": "In our tests on 74 crystals, none a known magnet or with a U, 83 quadrupole couplings lay typically 10% from the measured ones, but small ones can be far off, and in four salts with nearly degenerate d orbitals Fe's Mössbauer splittings were mostly 1.6 to 3 times too large."}, "notes": ["The gradients are for atoms at rest. Vzz is the tensor's principal value of largest size. A coupling is the size of eQVzz/h, for the isotope's tabulated quadrupole moment Q (Stone, IAEA, INDC(NDS)-0833, 2021). A site's number counts its element's sites in the structure's order.", "Spin–orbit coupling is left out, which can move the gradients at and beside Gd and Pu. In our tests it moved some heavy elements' by next to nothing, and Bi's in Bi₂Se₃ by over half.", "The gradient at Gd is less sure than the known error says: in our tests on three metals, Gd's was 0.4 to 1.6 times the measured one.", "The gradients are those of the magnetic state, whose order, uneven filling of the orbitals or slight distortion can give a site a gradient or an asymmetry that the structure's symmetry forbids. Where it makes a site's atoms differ, the largest is given. An NQR line leaves out the hyperfine field of that order, which would split it.", "The remaining notes are on the crystal's structure and ground state.", "A partly filled 5f shell has several states in r²SCAN, and a calculation can end in one that is up to 0.1 eV per atom above the lowest, with another gap and another ranking of the magnetic orders.", "r²SCAN puts the filled 5f levels of plutonium too high and the empty ones too low, so the real gap may be much wider than r²SCAN's, as it was by 1.5 to 2 eV in our tests of three dioxides.", "With spin–orbit coupling a gap in r²SCAN+rVV10 is usually too narrow, so it needn't be nearer the real one than the gap without.", "r²SCAN+rVV10 can choose the wrong magnetic order, or give one to a crystal that really has none."], "caution": "The crystal's structure or ground state is in some doubt; see the notes after the results.", "structure": {"cell": {"a": 7.292, "b": 12.52, "c": 6.753, "beta": 111.08}, "sites": [["Gd", "2a", 0, 0, 0], ["Pu", "2a", 0, 0.6673, 0], ["Br", "4c", 0.2346, 0.8355, 0.2556], ["Br", "4c", 0.24, 0.005, 0.7519], ["Br", "4c", 0.2476, 0.6583, 0.7491]], "relaxed_in": "r²SCAN+rVV10", "starting_structure": "a calculated one from the Open Quantum Materials Database"}, "values": {"sites": {"Gd": {"Vzz_1e21_V_per_m2": 2.46, "asymmetry": 0.13, "isotope": "155Gd", "quadrupole_coupling_size_MHz": 75.4, "highest_NQR_line_MHz": 37.8}, "Pu": {"Vzz_1e21_V_per_m2": null}, "Br1": {"Vzz_1e21_V_per_m2": -9.28, "asymmetry": 0.19, "Vzz_axis": "at 87° to its shortest bond (to Gd)", "isotope": "79Br", "quadrupole_coupling_size_MHz": 69.3, "highest_NQR_line_MHz": 34.8}, "Br2": {"Vzz_1e21_V_per_m2": -9.2, "asymmetry": 0.26, "Vzz_axis": "at 89° to its shortest bond (to Gd)", "isotope": "79Br", "quadrupole_coupling_size_MHz": 68.7, "highest_NQR_line_MHz": 34.7}, "Br3": {"Vzz_1e21_V_per_m2": -8.01, "asymmetry": 0.2, "Vzz_axis": "at 87° to its shortest bond (to Gd)", "isotope": "79Br", "quadrupole_coupling_size_MHz": 59.8, "highest_NQR_line_MHz": 30.1}}}, "ground_state": {"method": "r²SCAN+rVV10", "program": "dft", "energy_above_hull_meV_per_atom": 40, "magnetic_order": "ferrimagnetic", "kind_of_order_is_decided_in_this_method": false}, "notes_on_the_results": {"notes": ["In 10²¹ V/m², Vzz comes out as +11.0 (asymmetry 0.35) at Pu. That isn't given as a value, since the f shell may be partly filled, and this calculation can't be relied on for which of its orbitals are filled.", "By Löwdin's projections, Br1's p orbital along the axis of Vzz holds 1.83 electrons, and the two across it 1.74 each on average; Br2's p orbital along the axis of Vzz holds 1.83 electrons, and the two across it 1.75 each on average; Br3's p orbital along the axis of Vzz holds 1.83 electrons, and the two across it 1.75 each on average. These counts move charge from anions to cations, so they compare only between sites with like neighbours, and to about 0.03 electron. In our tests an imbalance of under 0.2 electron followed the gradient poorly.", "The remaining notes are on the crystal's structure and ground state.", "The ground state's moments on plutonium are the spins alone, without the orbital moments that spin–orbit coupling brings. The real moments on plutonium, and their order, may be quite different, or they may vanish.", "The magnetic order is undecided, since the lowest states are too close to rank with confidence."]}, "run_times": {"this_property": ["r²SCAN+rVV10 single point with electric field gradients (8 atoms, 160 k-points, spin-polarised): 2.3 min on 16 vCPUs (Intel Xeon).", "r²SCAN+rVV10 single point (8 atoms, 160 k-points, spin-polarised): 47 s on 16 vCPUs (AMD EPYC).", "Together these used 49 vCPU-minutes."]}}